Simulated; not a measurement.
{"formula": "BaRhPdSn2", "space_group": "P4/nmm", "property": "plasma frequency and Fermi velocity", "method": {"name": "r²SCAN", "program": "The DFT code and BoltzTraP2 26.3.1", "known_error": "In our tests on 28 metals, its plasma frequencies missed the measured ones by 13% in the median and were mostly too high, most of all in the magnets Fe and FeSn, at 1.7 and 2.6 times the measured."}, "notes": ["BoltzTraP2 interpolated the bands from 544 irreducible k-points. The sums over the Fermi surface are at 300 K, without spin–orbit coupling. The plasma frequency is Drude's, unscreened. All electrons are taken to have one mean free path λ, which isn't calculated. Correlations that make electrons heavier are left out."], "values": {"plasma_frequency_eV": 3.96, "rms_fermi_velocity_1e5_m_per_s": 5.81, "resistivity_times_mean_free_path_1e-16_ohm_m2": 19.3, "lowest_plasma_frequency_eV": 2.9, "highest_plasma_frequency_eV": 4.39, "resistivity_times_mean_free_path_along_best_axis_1e-16_ohm_m2": 15.3, "resistivity_times_mean_free_path_along_worst_axis_1e-16_ohm_m2": 39.9}, "structure": {"origin_choice": 2, "cell": {"a": 4.597, "c": 11.303}, "sites": [["Ba", "2c", 0.25, 0.25, 0.2464], ["Rh", "2a", 0.75, 0.25, 0], ["Pd", "2c", 0.25, 0.25, 0.6327], ["Sn", "2b", 0.75, 0.25, 0.5], ["Sn", "2c", 0.25, 0.25, 0.8828]], "relaxed_in": "r²SCAN", "starting_structure": "a calculated one from the Open Quantum Materials Database"}, "ground_state": {"method": "r²SCAN", "program": "dft", "energy_above_hull_meV_per_atom": 2, "magnetic_order": "none"}, "notes_on_the_results": {"notes": ["The plasma frequency is 4.39 eV in the ab plane and 2.90 along c, with a root mean square of 3.96. On their own k-mesh, these sums have 0.42 states per eV and atom at the Fermi level.", "The resistivity times λ is 15.3 × 10⁻¹⁶ Ω m² in the ab plane and 39.9 along c, with a harmonic mean of 19.3."]}, "run_times": {"this_property": ["r²SCAN single point with band energies (10 atoms, 196 k-points, bands at 40 k-points): 18 s on 4 vCPUs (AMD EPYC).", "r²SCAN single point with band energies, 6 runs (10 atoms, 196 k-points): from 13 s (bands at 92 k-points) to 24 s (bands at 544 k-points) on 16 vCPUs (AMD EPYC), summing to 1.8 min.", "BoltzTraP2, band interpolation and Boltzmann transport, 4 runs (10 atoms, 8 bands): from 3 s (40 irreducible k-points) to 6 s (544 irreducible k-points) on 4 vCPUs (Intel Xeon), summing to 19 s.", "Together these used 32 vCPU-minutes."]}}